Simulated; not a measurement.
{"formula": "Cs2BiSb2", "space_group": "Fmmm", "property": "band gap", "method": {"name": "HSE06, without phonons or spin–orbit coupling, but for the values that name the coupling", "program": "dft", "known_error": "In our tests on 27 semiconductors to which it gave under 1 eV, HSE06 missed the measured gap by 0.2 eV on average."}, "notes": ["The change that spin–orbit coupling makes to the gap is from HSE06 made self-consistent with it.", "Coordinates of k are in the reciprocal axes of the conventional cell."], "values": {"band_gap_eV": 0.44, "gap_type": "direct", "valence_top_at": "zone-boundary point k = (0, 1, 0)", "conduction_bottom_at": "zone-boundary point k = (0, 1, 0)", "least_direct_gap_eV": 0.44, "band_gap_with_spin_orbit_eV": 0.42, "least_direct_gap_with_spin_orbit_eV": 0.42}, "structure": {"cell": {"a": 9.906, "b": 11.638, "c": 16.482}, "sites": [["Cs", "8f", 0.25, 0.25, 0.25], ["Cs", "8h", 0, 0.2508, 0], ["Bi", "8i", 0, 0, 0.3273], ["Sb", "16n", 0.2494, 0, 0.416]], "relaxed_in": "r²SCAN+rVV10", "starting_structure": "a calculated one, made by putting other elements into a structure from the Materials Project or the Crystallography Open Database and relaxing it with the learned potential PET-OMat"}, "ground_state": {"method": "r²SCAN+rVV10", "program": "dft", "energy_above_hull_meV_per_atom": 30, "band_gap_eV": 0.33, "band_gap_with_spin_orbit_eV": 0.29, "magnetic_order": "none"}, "notes_on_the_results": {"notes": ["The coupling changes the ground state's gap by at most a third, and on average narrows its direct gaps by under a third of the least one, so the bands are taken not to be inverted by it."]}, "run_times": {"this_property": ["HSE06 single point with band energies (10 atoms, 45 k-points, bands at 5 k-points): 22 s on 32 vCPUs (AMD EPYC).", "HSE06 single point with band energies, 2 runs (10 atoms, bands at 5 k-points): 8 s (9 k-points) and 21 s (3×3×3 k-mesh) on 16 vCPUs.", "HSE06+SOC single point with band energies, 2 runs (10 atoms, 3×3×3 k-mesh): 63 s (bands at 1 k-point) and 98 s (bands at 4 k-points) on 32 vCPUs (AMD EPYC).", "Together these used 1.8 vCPU-hours."]}}